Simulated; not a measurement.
{"formula": "HfNbMnCo", "space_group": "F-43m", "property": "relaxed structure and formation energy", "method": {"name": "r²SCAN", "program": "dft", "known_error": "On magnetic metals in our tests, it missed measured formation enthalpies by 0.08 eV per atom and volumes by 2% on average. Its competing phases and elements may have used any of our builds. Put on one zero, their energies agreed within 0.13 meV per atom in nine of ten, but about one magnetic run in fifty ended in another state."}, "notes": ["A learned potential took the relaxation's first steps, and DFT finished it. No distortion of lower symmetry was looked for, except any that an order of spins or orbitals brings, so the crystal may be unstable against one.", "The values with spin–orbit coupling rest on a further run, with no atom moved and the spins started along c. All the others leave it out.", "The hull is built from a list of measured and predicted phases of these elements, in the same method. Most of those were relaxed by a learned potential and then loosely by DFT, which in a few left the potential's cell as it was.", "In our tests the cohesive energies of 22 transition metals missed by 0.4 eV per atom on average, and a compound carries its elements' errors in proportion.", "The states at the Fermi level are averaged over about 0.1 eV.", "Our list of phases has no other structure of this formula, so none was compared.", "r²SCAN puts the magnetic metals Cr, Fe and Co too low in energy beside many of their compounds, so one that has been made can seem unstable, most of all where that element is among its competing phases. In our tests, the formation energies of CoSb, Co₂P, Zr₂Co, HfCo₂, FeGe, FeSi and Cr₃Si lay about 0.1 to 0.2 eV per atom above measured ones, but those of Pt's alloys with Cr or Fe (CrPt₃, FePt, FePt₃ and Fe₃Pt) lay about as far below.", "r²SCAN can give a metal moments that are too large, or that the real one lacks, and can choose the wrong order."], "values": {"formation_energy_eV_per_atom": -0.109, "energy_above_hull_meV_per_atom": 124, "cohesive_energy_eV_per_atom": 5.3, "band_gap_eV": 0.0, "states_at_fermi_level_per_eV_per_atom": 0.46, "unenhanced_sommerfeld_coefficient_mJ_per_K2_per_mol_of_atoms": 1.09, "density_g_per_cm3": 10.69, "volume_Å3_per_atom": 14.97, "magnetic_order": "ferromagnetic", "kind_of_order_is_decided_in_this_method": true, "net_moment_μB_per_formula_unit": 1.17, "formation_energy_with_spin_orbit_eV_per_atom": -0.117, "band_gap_with_spin_orbit_eV": 0.0, "states_at_fermi_level_with_spin_orbit_per_eV_per_atom": 0.45, "dimensions_of_bonding": 3, "is_polar": false, "nearest_neighbours_Å": {"Hf–Co": 2.69, "Hf–Mn": 2.69, "Nb–Mn": 2.69}, "neighbours": {"Hf": "4 Mn at 2.69 Å, 4 Co at 2.69 Å and 6 Nb at 3.10 Å", "Nb": "4 Mn at 2.69 Å, 4 Co at 2.69 Å and 6 Hf at 3.10 Å", "Mn": "4 Nb at 2.69 Å, 4 Hf at 2.69 Å and 6 Co at 3.10 Å", "Co": "4 Hf at 2.69 Å, 4 Nb at 2.69 Å and 6 Mn at 3.10 Å"}, "lowest_mixture_of_other_formulas": [{"formula": "HfCo", "space_group": "Pm-3m", "share_of_atoms": 0.375, "formation_energy_eV_per_atom": -0.412, "structure_is_from": "the Materials Project"}, {"formula": "Nb", "share_of_atoms": 0.25}, {"formula": "Mn2Co", "space_group": "I4/mmm", "share_of_atoms": 0.188, "formation_energy_eV_per_atom": -0.227, "structure_is_from": "our own calculations"}, {"formula": "HfMn2", "space_group": "P6_3/mmc", "share_of_atoms": 0.188, "formation_energy_eV_per_atom": -0.192, "structure_is_from": "the Materials Project"}], "energy_above_that_mixture_meV_per_atom": 124}, "structure": {"cell": {"a": 6.21}, "sites": [["Hf", "4a", 0, 0, 0], ["Nb", "4b", 0.5, 0.5, 0.5], ["Mn", "4c", 0.25, 0.25, 0.25], ["Co", "4d", 0.75, 0.75, 0.75]], "relaxed_in": "r²SCAN", "before_relaxation": {"source": "a calculated one from the Alexandria database", "space_group": "F-43m", "cell": {"a": 6.223}, "sites": [["Hf", "4a", 0, 0, 0], ["Nb", "4b", 0.5, 0.5, 0.5], ["Mn", "4c", 0.25, 0.25, 0.25], ["Co", "4d", 0.75, 0.75, 0.75]]}}, "notes_on_the_results": {"notes": ["The formation energy is relative to hcp Hf, bcc Nb, antiferromagnetic δ-Mn (lower in r²SCAN than its usual form) and ferromagnetic fcc Co (lower in r²SCAN than its usual form)."]}, "run_times": {"relaxation_and_ground_state": ["The learned potential PET-OMat, first guess at the structure, which DFT may not use (4 atoms): 9 s on 4 vCPUs (AMD EPYC).", "r²SCAN single point, 12 runs: from 5 s (4 atoms, 8×8×8 k-mesh, spin-polarised, light settings) to 67 s (8 atoms, 720 k-points, spin-polarised) on 4 vCPUs, summing to 3.8 min.", "r²SCAN relaxation (4 atoms, 9×9×9 k-mesh, spin-polarised, 4 steps): 16 s on 4 vCPUs (Intel Xeon).", "r²SCAN relaxation (4 atoms, 15×15×15 k-mesh, spin-polarised, 2 steps): 8 s on 16 vCPUs (Intel Xeon).", "r²SCAN single point (4 atoms, 8×8×8 k-mesh, spin-polarised, light settings): 11 s on 4 vCPUs (AMD EPYC).", "r²SCAN single point with band energies (4 atoms, 15×15×15 k-mesh, bands at 132 k-points, spin-polarised): 22 s on 4 vCPUs (Intel Xeon).", "r²SCAN single point with density of states (4 atoms, 13×13×13 k-mesh, spin-polarised): 26 s on 4 vCPUs (Intel Xeon).", "r²SCAN+SOC single point with density of states (4 atoms, 13×13×13 k-mesh): 42 s on 16 vCPUs (Intel Xeon).", "Together these used 34 vCPU-minutes."]}}